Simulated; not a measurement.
{"formula": "Sr6AlIr2O12", "space_group": "C2/m", "property": "magnetic moments under pressure", "method": {"name": "r²SCAN, from cells of slightly less and more volume with the shape and atoms relaxed, at 0 K", "program": "The DFT code (and the DFT code for the ground state's spin–orbit coupling)", "known_error": "In our tests of r²SCAN on three strongly magnetic metals, the net moment's fall with pressure was within 12% of the measured one in two of them, but three times too small in YFe₂, and in 29 crystals whose d ln m/d ln V was 1 or more, another meta-GGA found no magnetic order in half, and typically differed by a factor of two in the rest."}, "notes": ["The values leave out spin–orbit coupling.", "The remaining notes are on the crystal's structure and ground state.", "Without a U, r²SCAN can turn an insulating oxide or halide with moments into a metal.", "The magnetic orders were compared without spin–orbit coupling, which is strong on Ir, and can change which is lowest.", "r²SCAN can give a metal moments that are too large, or that the real one lacks, and can choose the wrong order."], "caution": "The crystal's structure or ground state is in some doubt; see the notes after the results.", "values": {"log_moment_slope_with_log_volume": null, "hydrostatic_bulk_modulus_GPa": 141}, "structure": {"cell": {"a": 16.41, "b": 5.459, "c": 6.862, "beta": 113.42}, "sites": [["Sr", "4i", 0.1132, 0, 0.7031], ["Sr", "4i", 0.2107, 0, 0.2906], ["Sr", "4i", 0.4521, 0, 0.7124], ["Al", "2a", 0, 0, 0], ["Ir", "4i", 0.3342, 0, 1.0003], ["O", "4e", 0.25, 0.25, 0], ["O", "4i", 0.0512, 0, 0.309], ["O", "4i", 0.2813, 0, 0.6766], ["O", "4i", 0.3892, 0, 0.3226], ["O", "8j", 0.082, 0.2469, -0.0001]], "relaxed_in": "r²SCAN", "starting_structure": "a guess, made by putting other elements into another crystal's structure, and relaxing or resizing it with learned potentials"}, "ground_state": {"method": "r²SCAN", "program": "The DFT code, and the DFT code for spin–orbit coupling, in r²SCAN's locally collinear form", "energy_above_hull_meV_per_atom": 0, "magnetic_order": "ferromagnetic", "kind_of_order_is_decided_in_this_method": false}, "notes_on_the_results": {"notes": ["With 2% less and more volume (steps of 0.02 in ln V), and the shape and atoms relaxed, in the same magnetic order, the pressure changes by +2.95 and −2.67 GPa, which is a bulk modulus of 141 GPa. Each 1% of volume changes a by 0.33%, b by 0.33% and c by 0.34%, and the angles too.", "The remaining notes are on the crystal's structure and ground state.", "The magnetic order is undecided, since the lowest states are too close to rank with confidence.", "Spin–orbit coupling takes the ground state's density of states at the Fermi level from 0.06 to 0.13 per eV per atom. The states vary steeply with energy near the Fermi level, so their average can be far from the density at that level itself.", "The spins' common axis was held where it started, and another may be lower in energy.", "With spin–orbit coupling, Ir's spin density can point many ways within each atom, and r²SCAN has no unique form for that. The run with it takes the locally collinear form, which follows the spin's direction at each point. The gap and Ir's spin can depend strongly on that choice, and on the code. The projected form, which is the DFT code's default and takes only the spin along one axis, tends to give narrower gaps, and the multicollinear form wider ones. None is known to be the most accurate."]}, "run_times": {"this_property": ["r²SCAN relaxation in a fixed cell, 7 runs (21 atoms, 320 k-points, spin-polarised): from 64 s (2 steps) to 95 s (4 steps) on 16 vCPUs (AMD EPYC), summing to 9.2 min."]}}